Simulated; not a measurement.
{"formula": "Cr2FeIr9", "space_group": "P4/mmm", "property": "electric field gradients and quadrupole couplings", "method": {"name": "r²SCAN", "program": "dft", "known_error": "These runs use the DFT code's usual PAW data, as the ground state did."}, "notes": ["The gradients are for atoms at rest. Vzz is the tensor's principal value of largest size. A coupling is the size of eQVzz/h, for the isotope's tabulated quadrupole moment Q (Stone, IAEA, INDC(NDS)-0833, 2021). A site's number counts its element's sites in the structure's order.", "Spin–orbit coupling is left out, which can move the gradients at and beside Ir. In our tests it moved some heavy elements' by next to nothing, and Bi's in Bi₂Se₃ by over half.", "The gradients are those of the magnetic state, whose order, uneven filling of the orbitals or slight distortion can give a site a gradient or an asymmetry that the structure's symmetry forbids. Where it makes a site's atoms differ, the largest is given. An NQR line leaves out the hyperfine field of that order, which would split it.", "The remaining notes are on the crystal's structure and ground state.", "r²SCAN puts the magnetic metals Cr, Fe and Co too low in energy beside many of their compounds, so one that has been made can seem unstable, most of all where that element is among its competing phases.", "r²SCAN can give a metal moments that are too large, or that the real one lacks, and can choose the wrong order."], "caution": "Some of these results are doubtful; see the notes after them.", "structure": {"cell": {"a": 3.805, "c": 11.411}, "sites": [["Cr", "2g", 0, 0, 0.3311], ["Fe", "1a", 0, 0, 0], ["Ir", "1c", 0.5, 0.5, 0], ["Ir", "2e", 0, 0.5, 0.5], ["Ir", "2h", 0.5, 0.5, 0.3344], ["Ir", "4i", 0, 0.5, 0.1682]], "relaxed_in": "r²SCAN", "starting_structure": "a calculated one from the Alexandria database"}, "values": {"sites": {"Cr": {"Vzz_1e21_V_per_m2": -0.12, "asymmetry": 0.0, "isotope": "53Cr", "quadrupole_coupling_size_MHz": 0.419, "highest_NQR_line_MHz": 0.21}, "Fe": {"Vzz_1e21_V_per_m2": 0.96, "asymmetry": 0.0}, "Ir1": {"Vzz_1e21_V_per_m2": -4.34, "asymmetry": 0.0, "Vzz_axis": "along c", "isotope": "191Ir", "quadrupole_coupling_size_MHz": 85.5, "highest_NQR_line_MHz": 42.8}, "Ir2": {"Vzz_1e21_V_per_m2": -4.19, "asymmetry": 0.16, "Vzz_axis": "at right angles to c", "isotope": "191Ir", "quadrupole_coupling_size_MHz": 82.7, "highest_NQR_line_MHz": 41.5}, "Ir3": {"Vzz_1e21_V_per_m2": -4.64, "asymmetry": 0.0, "Vzz_axis": "along c", "isotope": "191Ir", "quadrupole_coupling_size_MHz": 91.6, "highest_NQR_line_MHz": 45.8}, "Ir4": {"Vzz_1e21_V_per_m2": -5.75, "asymmetry": 0.04, "Vzz_axis": "at right angles to c", "isotope": "191Ir", "quadrupole_coupling_size_MHz": 113, "highest_NQR_line_MHz": 56.7}}}, "ground_state": {"method": "r²SCAN", "program": "dft", "energy_above_hull_meV_per_atom": 18, "magnetic_order": "ferromagnetic", "kind_of_order_is_decided_in_this_method": false}, "notes_on_the_results": {"notes": ["By Löwdin's projections in the DFT code, Ir1's d orbitals hold 7.96 electrons, and dxy + dx²−y² − (dxz + dyz)/2 − dz² is +0.09, with z along the axis of Vzz; Ir3's d orbitals hold 7.86 electrons, and dxy + dx²−y² − (dxz + dyz)/2 − dz² is +0.06, with z along the axis of Vzz; Ir4's d orbitals hold 7.91 electrons, and dxy + dx²−y² − (dxz + dyz)/2 − dz² is +0.05, with z along the axis of Vzz. These counts move charge from anions to cations, so they compare only between sites with like neighbours, and to about 0.03 electron. A positive imbalance makes Vzz more positive, but uneven p orbitals, which aren't counted, often outweigh it.", "The gradient at Ir1, Ir2, Ir3 and Ir4 is less sure than the known error says.", "At Cr and Fe, a coarser mesh of k-points may change the gradient by up to a quarter, or by 0.04 × 10²¹ V/m² where it is small.", "The remaining notes are on the crystal's structure and ground state.", "The magnetic order is undecided, since the lowest states are too close to rank with confidence."]}, "run_times": {"this_property": ["r²SCAN single point with electric field gradients (12 atoms, 1,152 k-points, spin-polarised): 2.0 min on 16 vCPUs (Intel Xeon).", "r²SCAN single point with electric field gradients on a coarser k-mesh as a check (12 atoms, 486 k-points, spin-polarised): 67 s on 4 vCPUs (Intel Xeon).", "r²SCAN single point (12 atoms, 648 k-points, spin-polarised): 41 s on 16 vCPUs (AMD EPYC).", "Together these used 48 vCPU-minutes."]}}